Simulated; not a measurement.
{"material": "amorphous SiO₂/largely crystalline HfO₂ with an oxide layer of 50% Ca and 50% Na", "family": "dipole layers between amorphous silica and largely crystalline hafnia", "design": {"dopant": "Na", "codopant": "Ca", "share": 50}, "added_cations_1e14_per_cm2": {"Ca": 3.63, "Na": 3.63}, "method": "Learned potentials made this structure. NEP89 quenched the two films, and PET-MAD relaxed them, and then, with every mass set to 25 u, melted the middle of the stack at 5000 K, held it at 3200 K for 4.5 ps, cooled it to 1400 K in 9 ps and then to 100 K, and relaxed it. r²SCAN at 500 eV (PAW, Γ point, dipole correction) then relaxed it for up to 12 steps, towards 0.12 eV/Å. Atoms tagged 0 stayed where the potentials put them, and those tagged 2 moved as one body. The undoped stacks' and crystalline oxides' values were calculated beforehand in the DFT code, with the same PAW files. A threshold shift is the vacuum step of a blank, which is the same stack with a layer of HfO₂, less this stack's.", "check_against_measurements": "This method missed its check: for six elements, differences between mean shifts were 0.32 V off, where 0.25 was allowed and predicting no change gives 0.44. That supports a large change's direction, and not its size. The other quantities are unchecked. No measured shift was compared for Ca. No measured shift was compared for Na.", "limits": "There is no silicon channel, gate metal or fixed charge, and the layer was put at the interface by hand. The potentials have no explicit long-range electrostatics. PET-MAD's energies favour large dipoles more than r²SCAN's do, so it probably exaggerates differences between layers. The slab's free faces can set its gap. The melt's height is fixed by an assumed volume for each oxide, which the added thickness mostly repeats.", "note": "This is one small glass. Its step scatters from glass to glass by 0.6 to 1.2 V, depending on the layer, so only the mean of many is a prediction. A state's shares are as the DFT code divides it among the atoms, and another division would give other shares.", "zero_of_the_shifts": "The blank only adds HfO₂ to HfO₂, which should shift nothing, yet its vacuum step lies 0.26 ± 0.05 V from that of the stack with no layer, for an unknown cause. So the zero of these shifts is unsure by about that much, and those from the blank were mostly more negative than the measured ones.", "threshold_shift_of_all_cells_V": {"mean": -1.185, "standard_error": 0.087, "cells": 128, "mean_from_the_stack_with_no_layer": -0.92}, "r2SCAN": {"vacuum_step_hafnia_less_silica_eV": -1.046, "slab_gap_eV": 3.886, "highest_filled_state_shares": {"Si": 0.03, "O": 0.94, "Hf": 0.0, "Ca": 0.02, "Na": 0.01}, "lowest_empty_state_shares": {"Si": 0.0, "O": 0.41, "Hf": 0.58, "Ca": 0.01, "Na": 0.0}, "threshold_shift_V": -0.221, "largest_force_left_eV_per_angstrom": 0.076, "dopants": {"Ca": {"effective_coordination_number": 4.45, "oxygen_bond_angstrom": 2.285, "share_of_its_oxygens_on_Si": 0.5, "share_of_its_oxygens_on_Hf": 0.56}, "Na": {"effective_coordination_number": 3.83, "oxygen_bond_angstrom": 2.387, "share_of_its_oxygens_on_Si": 0.62, "share_of_its_oxygens_on_Hf": 0.69}}, "Si_O_Si_bridges": 40, "oxygens_on_one_Si": 16, "O_O_bonds": 0}, "structure_from_the_learned_potentials": {"cell_angstrom": [10.5, 10.5, 28.0], "elements": "Si O Si O O O O O O Si O O Si O O O Si O O O Si O O O Si O O O O O Si O Si Si Si Si Si Si O O O O O Si Si O O O Si O O Si O Si Si O O Si O Si O O O O Si O O O O O Si O O O O Hf O O O O Hf O O Hf O Hf Hf O O O O O Hf O Hf O Hf O Hf Hf Hf O Hf O Hf O Hf O Hf O O Hf O O Hf O Hf O O O O O O Hf Hf Hf Hf O O O O Hf O O O O O O O O O Hf O O O Ca Na O Na O O Ca Na Ca Na Ca O O", "tags": "11010110011110111000000011111010111100011100100100101001100110111001000112222112122212121111211211121212221122211211221112111221122222221111221211111111111111", "positions_angstrom": [[10.143, 2.188, 12.94], [7.602, 4.466, 14.168], [9.562, 9.841, 6.291], [1.565, 5.466, 11.242], [8.583, 8.67, 5.682], [0.71, 3.212, 12.2], [10.46, 0.689, 12.295], [3.155, 3.699, 7.846], [9.185, 4.072, 5.586], [2.481, 4.684, 16.232], [2.604, 0.211, 12.644], [2.029, 7.728, 9.75], [7.803, 7.716, 9.488], [2.905, 9.26, 7.578], [2.908, 10.25, 10.077], [5.52, 3.213, 9.68], [3.004, 8.917, 9.139], [1.441, 1.63, 7.281], [7.373, 2.01, 5.765], [2.531, 6.176, 7.296], [7.741, 3.559, 6.217], [5.068, 5.57, 7.575], [2.299, 7.861, 5.355], [6.284, 1.317, 8.037], [1.074, 10.016, 12.843], [1.322, 3.21, 9.637], [8.75, 6.453, 9.754], [2.517, 6.134, 17.035], [8.564, 2.481, 12.655], [8.574, 0.166, 7.307], [7.549, 9.009, 14.323], [7.752, 3.458, 7.872], [3.738, 0.044, 11.463], [6.866, 2.518, 8.985], [4.901, 2.946, 11.174], [7.18, 3.173, 13.376], [7.122, 0.737, 6.78], [2.515, 6.272, 5.678], [0.587, 4.054, 7.301], [0.826, 9.967, 14.464], [4.671, 1.354, 11.391], [4.488, 8.309, 9.319], [2.121, 0.061, 5.377], [1.067, 1.28, 5.712], [5.033, 8.002, 10.827], [4.037, 5.784, 5.201], [10.129, 0.573, 5.378], [3.507, 5.52, 9.672], [3.575, 5.255, 8.13], [0.416, 9.106, 6.802], [5.998, 3.475, 12.235], [7.108, 8.424, 6.381], [2.52, 3.539, 17.53], [5.492, 5.781, 6.015], [1.964, 9.177, 6.252], [8.232, 8.886, 12.897], [4.878, 9.393, 11.666], [1.657, 3.068, 8.018], [7.347, 8.009, 7.941], [1.78, 3.81, 11.116], [8.545, 9.016, 10.082], [6.373, 9.893, 6.222], [3.901, 7.049, 11.587], [3.35, 3.498, 11.419], [2.682, 6.519, 10.641], [0.985, 2.749, 5.003], [1.237, 5.369, 5.13], [7.909, 2.07, 10.065], [6.233, 7.219, 5.749], [6.572, 4.59, 5.689], [0.334, 4.105, 5.7], [9.565, 9.498, 17.126], [7.767, 9.584, 18.974], [2.43, 8.247, 21.176], [0.668, 3.314, 22.991], [4.179, 7.133, 21.463], [5.925, 5.727, 20.977], [0.567, 1.772, 19.267], [5.908, 9.589, 17.211], [7.684, 0.507, 22.928], [6.126, 0.302, 18.821], [4.175, 3.318, 22.99], [0.674, 0.505, 22.934], [4.173, 1.882, 21.465], [6.158, 4.123, 17.196], [0.679, 7.13, 21.47], [9.5, 5.599, 18.891], [7.671, 3.316, 22.987], [7.704, 4.392, 19.263], [7.705, 6.923, 19.319], [1.035, 4.289, 15.712], [9.406, 6.843, 17.344], [9.422, 4.466, 22.564], [6.51, 1.996, 14.28], [5.98, 5.56, 18.859], [2.418, 0.47, 20.98], [9.502, 0.208, 18.874], [7.83, 7.817, 15.38], [7.755, 3.042, 17.819], [2.421, 4.465, 22.565], [2.194, 0.378, 18.663], [5.923, 2.998, 21.17], [7.788, 8.066, 17.453], [4.172, 5.757, 22.931], [0.669, 1.88, 21.462], [4.186, 8.566, 22.991], [5.918, 0.544, 15.459], [5.937, 9.384, 14.36], [5.924, 4.467, 22.559], [7.679, 8.566, 22.989], [5.93, 8.25, 21.168], [4.521, 2.9, 17.256], [9.298, 4.18, 17.256], [9.422, 5.726, 20.984], [2.542, 5.328, 19.007], [8.109, 10.441, 15.064], [9.432, 9.718, 22.56], [9.433, 8.248, 21.176], [0.679, 4.359, 18.947], [0.657, 9.696, 19.208], [4.19, 1.339, 18.946], [0.684, 8.563, 22.997], [6.323, 1.627, 17.262], [0.466, 2.982, 17.447], [10.019, 0.369, 15.669], [7.675, 1.882, 21.458], [5.932, 9.715, 22.56], [4.149, 6.807, 19.293], [2.767, 9.347, 17.674], [5.927, 0.473, 20.977], [7.67, 5.759, 22.936], [7.679, 7.133, 21.464], [4.176, 0.507, 22.933], [2.42, 2.994, 21.179], [9.428, 0.473, 20.973], [2.416, 5.722, 20.981], [6.498, 7.451, 10.561], [4.178, 1.413, 15.914], [0.77, 6.776, 19.373], [4.338, 4.268, 18.97], [0.673, 5.755, 22.942], [2.431, 9.716, 22.565], [7.687, 1.633, 19.355], [9.422, 3.0, 21.171], [10.379, 2.075, 14.527], [9.614, 7.608, 11.568], [2.354, 1.589, 14.7], [9.259, 1.638, 17.258], [9.246, 4.338, 9.397], [6.171, 6.777, 17.27], [3.913, 4.303, 15.636], [0.854, 8.092, 17.592], [5.962, 5.486, 15.217], [8.171, 0.236, 11.33], [9.218, 5.476, 15.351], [4.281, 7.925, 17.221], [1.246, 1.101, 16.882], [0.926, 8.643, 12.126]]}, "structure_after_r2SCAN": {"cell_angstrom": [10.5, 10.5, 28.0], "elements": "Si O Si O O O O O O Si O O Si O O O Si O O O Si O O O Si O O O O O Si O Si Si Si Si Si Si O O O O O Si Si O O O Si O O Si O Si Si O O Si O Si O O O O Si O O O O O Si O O O O Hf O O O O Hf O O Hf O Hf Hf O O O O O Hf O Hf O Hf O Hf Hf Hf O Hf O Hf O Hf O Hf O O Hf O O Hf O Hf O O O O O O Hf Hf Hf Hf O O O O Hf O O O O O O O O O Hf O O O Ca Na O Na O O Ca Na Ca Na Ca O O", "tags": "11010110011110111000000011111010111100011100100100101001100110111001000112222112122212121111211211121212221122211211221112111221122222221111221211111111111111", "positions_angstrom": [[10.419, 2.26, 12.915], [8.046, 4.676, 13.928], [9.562, 9.841, 6.291], [1.717, 5.535, 11.279], [8.583, 8.67, 5.682], [0.978, 3.269, 12.198], [10.734, 0.739, 12.317], [3.155, 3.699, 7.846], [9.185, 4.072, 5.586], [3.079, 4.89, 16.159], [2.865, 0.258, 12.607], [2.142, 7.803, 9.778], [7.93, 7.734, 9.451], [2.905, 9.26, 7.578], [3.116, 10.327, 10.039], [5.625, 3.28, 9.665], [3.123, 8.968, 9.131], [1.441, 1.63, 7.281], [7.373, 2.01, 5.765], [2.531, 6.176, 7.296], [7.741, 3.559, 6.217], [5.068, 5.57, 7.575], [2.299, 7.861, 5.355], [6.284, 1.317, 8.037], [1.348, 10.073, 12.858], [1.411, 3.263, 9.65], [8.899, 6.486, 9.7], [3.086, 6.347, 16.954], [8.861, 2.558, 12.538], [8.574, 0.166, 7.307], [7.975, 9.164, 14.303], [7.752, 3.458, 7.872], [3.972, 0.114, 11.414], [6.908, 2.508, 8.971], [5.103, 3.022, 11.188], [7.527, 3.337, 13.272], [7.122, 0.737, 6.78], [2.515, 6.272, 5.678], [0.587, 4.054, 7.301], [1.22, 10.076, 14.487], [4.902, 1.423, 11.398], [4.601, 8.332, 9.276], [2.121, 0.061, 5.377], [1.067, 1.28, 5.712], [5.191, 8.044, 10.773], [4.037, 5.784, 5.201], [10.129, 0.573, 5.378], [3.555, 5.555, 9.663], [3.575, 5.255, 8.13], [0.416, 9.106, 6.802], [6.248, 3.556, 12.201], [7.108, 8.424, 6.381], [3.111, 3.775, 17.481], [5.492, 5.781, 6.015], [1.964, 9.177, 6.252], [8.555, 9.015, 12.834], [5.086, 9.442, 11.6], [1.657, 3.068, 8.018], [7.347, 8.009, 7.941], [1.98, 3.885, 11.094], [8.69, 9.041, 10.01], [6.373, 9.893, 6.222], [4.064, 7.104, 11.551], [3.549, 3.57, 11.409], [2.809, 6.592, 10.652], [0.985, 2.749, 5.003], [1.237, 5.369, 5.13], [7.978, 2.058, 10.024], [6.233, 7.219, 5.749], [6.572, 4.59, 5.689], [0.334, 4.105, 5.7], [10.09, 9.709, 17.114], [8.352, 9.836, 18.967], [3.047, 8.51, 21.12], [1.284, 3.577, 22.935], [4.796, 7.397, 21.406], [6.541, 5.99, 20.921], [1.178, 2.015, 19.205], [6.487, 9.812, 17.206], [8.3, 0.77, 22.872], [6.721, 0.553, 18.79], [4.792, 3.581, 22.933], [1.29, 0.768, 22.878], [4.789, 2.146, 21.408], [6.762, 4.363, 17.154], [1.296, 7.394, 21.413], [10.106, 5.84, 18.822], [8.287, 3.58, 22.931], [8.318, 4.645, 19.216], [8.309, 7.178, 19.265], [1.655, 4.439, 15.612], [9.987, 7.076, 17.282], [10.038, 4.729, 22.508], [6.941, 2.214, 14.287], [6.563, 5.799, 18.813], [3.034, 0.733, 20.923], [10.098, 0.448, 18.849], [8.339, 7.995, 15.353], [8.345, 3.291, 17.782], [3.037, 4.729, 22.508], [2.794, 0.624, 18.579], [6.539, 3.261, 21.113], [8.363, 8.306, 17.444], [4.788, 6.02, 22.874], [1.285, 2.143, 21.406], [4.802, 8.829, 22.935], [6.403, 0.737, 15.467], [6.365, 9.547, 14.393], [6.54, 4.73, 22.502], [8.295, 8.829, 22.933], [6.546, 8.513, 21.111], [5.112, 3.148, 17.209], [9.886, 4.409, 17.175], [10.038, 5.989, 20.927], [3.128, 5.574, 18.948], [8.573, 10.597, 15.01], [10.048, 9.982, 22.504], [10.049, 8.511, 21.119], [1.271, 4.597, 18.868], [1.263, 9.942, 19.133], [4.787, 1.59, 18.921], [1.3, 8.826, 22.94], [6.915, 1.855, 17.21], [1.053, 3.212, 17.369], [10.451, 0.568, 15.656], [8.291, 2.145, 21.402], [6.548, 9.979, 22.503], [4.748, 7.052, 19.226], [3.366, 9.591, 17.597], [6.543, 0.737, 20.921], [8.286, 6.022, 22.88], [8.295, 7.396, 21.407], [4.792, 0.77, 22.876], [3.037, 3.257, 21.123], [10.044, 0.736, 20.916], [3.032, 5.985, 20.925], [6.645, 7.47, 10.529], [4.688, 1.616, 15.933], [1.38, 7.021, 19.302], [4.929, 4.506, 18.919], [1.29, 6.018, 22.885], [3.047, 9.979, 22.508], [8.28, 1.889, 19.312], [10.038, 3.264, 21.114], [10.685, 2.243, 14.496], [9.843, 7.687, 11.468], [2.845, 1.624, 14.688], [9.828, 1.86, 17.232], [9.247, 4.329, 9.434], [6.745, 7.014, 17.241], [4.533, 4.53, 15.6], [1.437, 8.341, 17.508], [6.585, 5.742, 15.21], [8.434, 0.29, 11.278], [9.743, 5.661, 15.223], [4.861, 8.156, 17.112], [1.784, 1.31, 16.806], [1.158, 8.68, 12.18]]}, "run_times": ["melt and quench of 2 cells with the learned potential PET-MAD, 64 runs (158 atoms): 2,185 to 5,118 s each on 4 vCPUs (AMD EPYC, Intel Xeon).", "r²SCAN relaxation, 128 runs (158 atoms): 114 to 1,376 s each on 16 vCPUs (AMD EPYC, Intel Xeon).", "HSE06 single point, 4 runs (158 atoms): 381 to 628 s each on 16 vCPUs (AMD EPYC)."]}